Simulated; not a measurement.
{"formula": "CdS", "space_group": "F-43m", "property": "the elastic constants, and the bulk, shear and Young's moduli, in a hybrid", "method": {"name": "small strains in a hybrid, starting from the crystal as relaxed in HSEsol", "program": "dft", "run_in": "HSEsol", "as_run": ["The DFT code strained the relaxed crystal in HSEsol. Its stresses are corrected for a coarse k-mesh by runs of r²SCAN."], "in_general": "The crystal is strained slightly along each independent direction, in the hybrid that relaxed it and its own magnetic order. Each cell's atoms are relaxed on a coarse k-mesh, and r²SCAN's change of stress on a fine one corrects for that, except in a magnetic or correlated insulator, or where a strain nearly closes r²SCAN's gap. The moduli are Hill's means at 0 K. The DFT code relaxes the crystal and each strained cell's atoms, and gives the stresses. Our own scripts combine them and fit the constants."}, "notes": ["The DFT code strained the relaxed crystal in HSEsol. Its stresses are corrected for a coarse k-mesh by runs of r²SCAN."], "values": {"bulk_modulus_in_GPa": 65, "shear_modulus_in_GPa": 19, "Young's_modulus_in_GPa": 52}, "structure": {"cell": {"a": 5.818}, "sites": [["Cd", "4a", 0, 0, 0], ["S", "4c", 0.25, 0.25, 0.25]], "relaxed_in": "HSEsol", "starting_structure": "a measured one from the Crystallography Open Database"}, "notes_on_the_results": {"notes": ["Elastic constants in GPa (atoms relaxed under strains of about 1%): C₁₁ = 79.2, C₁₂ = 58.1, C₄₄ = 28.3.", "A polycrystal, by Hill's mean: bulk modulus 65.1 GPa, shear modulus 19.0 GPa, Young's modulus 52.0 GPa, Poisson's ratio 0.37.", "Held at the hybrid's lattice and not its own, and with its atoms relaxed, r²SCAN gives a bulk modulus of 69.3 GPa and a shear modulus of 15.6 GPa."]}, "run_times": {"this_calculation": ["r²SCAN relaxation in a fixed cell for the elastic constants, 3 runs (2 atoms, 7×7×7 k-mesh): from 2 s (1 step) to 11 s (3 steps) on 4 vCPUs (Intel Xeon), summing to 22 s.", "HSEsol relaxation in a fixed cell for the elastic constants, 2 runs (2 atoms, 5×5×5 k-mesh, 3 steps): 15 to 19 s each on 16 vCPUs (Intel Xeon).", "r²SCAN single point for the elastic constants, 4 runs (2 atoms): from 2 s (5×5×5 k-mesh) to 3 s (7×7×7 k-mesh) on 4 vCPUs (Intel Xeon), summing to 10 s.", "Together these used 11 vCPU-minutes."]}}